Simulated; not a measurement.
{"formula": "La3SbPN", "space_group": "P2_1/m", "property": "electric field gradients and quadrupole couplings", "method": {"name": "r²SCAN+rVV10", "program": "dft", "known_error": "In our tests on 74 crystals, 83 quadrupole couplings of various elements lay typically 10% from the measured ones, and within 25% four times in five, though small ones can be far off."}, "notes": ["The gradients are for atoms at rest. Vzz is the tensor's principal value of largest size. A coupling is the size of eQVzz/h, for the isotope's tabulated quadrupole moment Q (Stone, IAEA, INDC(NDS)-0833, 2021). A site's number counts its element's sites in the structure's order.", "Spin–orbit coupling is left out, which can move the gradients at and beside Sb. In our tests it moved some heavy elements' by next to nothing, and Bi's in Bi₂Se₃ by over half."], "caution": "Some of these results are doubtful; see the notes after them.", "values": {"sites": {"La1": {"Vzz_1e21_V_per_m2": 17.7, "asymmetry": 0.03, "isotope": "139La", "quadrupole_coupling_size_MHz": 88.4, "highest_NQR_line_MHz": 18.9}, "La2": {"Vzz_1e21_V_per_m2": 14.3, "asymmetry": 0.89, "isotope": "139La", "quadrupole_coupling_size_MHz": 71.5, "highest_NQR_line_MHz": 14.0}, "La3": {"Vzz_1e21_V_per_m2": -8.83, "asymmetry": 0.08, "isotope": "139La", "quadrupole_coupling_size_MHz": 44.0, "highest_NQR_line_MHz": 9.42}, "Sb": {"Vzz_1e21_V_per_m2": 11.6, "asymmetry": 0.23, "Vzz_axis": "at 83° to its shortest bond (to La)", "isotope": "121Sb", "quadrupole_coupling_size_MHz": 152, "highest_NQR_line_MHz": 45.2}, "P": {"Vzz_1e21_V_per_m2": 0.69, "asymmetry": 0.22}, "N": {"Vzz_1e21_V_per_m2": -1.34, "asymmetry": 0.2, "isotope": "14N", "quadrupole_coupling_size_MHz": 0.661, "highest_NQR_line_MHz": 0.529}}}, "structure": {"cell": {"a": 8.944, "b": 4.352, "c": 9.566, "beta": 103.56}, "sites": [["La", "2e", 0.0646, 0.25, 0.3372], ["La", "2e", 0.334, 0.25, 0.9772], ["La", "2e", 0.6023, 0.25, 0.3409], ["Sb", "2e", 0.6945, 0.25, 0.7307], ["P", "2e", 0.1582, 0.25, 0.644], ["N", "2e", 0.5893, 0.25, 0.1045]], "relaxed_in": "r²SCAN+rVV10", "starting_structure": "a calculated one from the Alexandria database"}, "ground_state": {"method": "r²SCAN+rVV10", "program": "dft", "energy_above_hull_meV_per_atom": 108, "magnetic_order": "none"}, "notes_on_the_results": {"notes": ["By Löwdin's projections, Sb's p orbital along the axis of Vzz holds 1.35 electrons, and the two across it 1.33 each on average. These counts move charge from anions to cations, so they compare only between sites with like neighbours, and to about 0.03 electron. In our tests an imbalance of under 0.2 electron followed the gradient poorly.", "At La1, La2, La3, P and N, a coarser mesh of k-points may change the gradient by up to a quarter, or by 0.04 × 10²¹ V/m² where it is small.", "Where the asymmetry is near 1, Vzz's sign and axis say little.", "The remaining notes are on the crystal's structure and ground state.", "The ground state's bands, in r²SCAN+rVV10, touch or overlap only slightly, and that functional can close a real gap."]}, "run_times": {"this_property": ["r²SCAN+rVV10 single point with electric field gradients, 2 runs (12 atoms): 18 s (252 k-points) and 26 s (560 k-points) on 16 vCPUs (AMD EPYC).", "r²SCAN+rVV10 single point (12 atoms, 252 k-points): 28 s on 16 vCPUs (AMD EPYC).", "Together these used 19 vCPU-minutes."]}}